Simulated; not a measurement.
{"material": "amorphous Si₅₆Ge₂₃Na₂₁ oxide", "nominal_atomic_percent": {"Ge": 8.57, "Na": 7.82, "O": 62.76, "Si": 20.86}, "how_its_cells_were_made": "The learned potential PET-MAD-S 1.6 cooled 6 melts of about 101 atoms (starting temperature 4100 to 4400 K) at 89 to 96 K/ps, with its pressure corrected to DFT's, to 45% of their starting temperature, and then to 300 K in a few ps. VASP, in r²SCAN+rVV10 without spin, then relaxed each glass's atoms and volume at 0 K. Springs kept the hot anions from pairing. So fast a quench leaves more disorder than a real glass has, and the composition may really crystallise or unmix.", "cell": "Number 6 of 6. One cell's values scatter about the glass's.", "atoms_in_the_cell": {"Ge": 9, "Na": 8, "O": 64, "Si": 21}, "structure": {"method": "A learned potential's quench, last relaxed in r²SCAN+rVV10 by our DFT code.", "cubic_cell_side_angstrom": 11.327, "positions_angstrom": {"Ge": [[3.09, 3.96, 10.31], [4.58, 2.31, 1.19], [7.05, 8.55, 5.37], [1.16, 8.38, 1.41], [9.77, 4.01, 6.02], [1.05, 2.15, 5.63], [4.25, 9.99, 4.93], [2.38, 0.03, 0.66], [8.19, 3.8, 8.85]], "Na": [[11.14, 2.67, 8.87], [4.0, 1.36, 8.03], [5.3, 1.99, 4.33], [8.65, 6.55, 7.89], [9.49, 7.52, 3.05], [0.61, 11.03, 3.44], [10.27, 0.12, 0.57], [6.79, 6.0, 11.31]], "O": [[7.16, 11.21, 7.41], [7.67, 7.48, 1.71], [2.24, 7.86, 0.14], [8.73, 9.87, 9.02], [5.69, 0.91, 1.48], [8.17, 1.78, 5.95], [8.13, 3.43, 1.07], [3.45, 1.4, 0.11], [10.72, 3.08, 0.95], [10.76, 5.43, 5.59], [9.56, 4.23, 7.78], [2.15, 10.64, 10.41], [1.56, 9.31, 6.76], [11.28, 7.31, 7.4], [1.48, 3.27, 10.61], [9.52, 10.41, 6.45], [7.4, 2.32, 8.39], [0.42, 6.33, 10.3], [10.89, 7.66, 1.09], [9.56, 0.47, 4.13], [3.33, 3.58, 8.61], [4.47, 3.68, 11.32], [1.23, 2.52, 3.94], [7.73, 4.83, 3.18], [3.16, 4.35, 4.02], [8.1, 4.78, 5.82], [2.82, 9.19, 4.32], [3.85, 6.8, 4.25], [1.15, 0.38, 5.55], [9.47, 7.64, 10.15], [7.87, 9.8, 4.48], [3.57, 2.12, 2.72], [7.45, 7.02, 4.66], [6.14, 9.68, 1.68], [1.62, 7.47, 2.83], [9.3, 3.22, 10.13], [7.37, 5.2, 9.3], [7.6, 2.15, 3.38], [5.55, 1.79, 6.5], [3.61, 10.47, 1.61], [9.75, 3.15, 4.44], [1.11, 1.23, 1.23], [3.81, 5.11, 6.42], [2.52, 2.77, 6.39], [0.25, 9.56, 8.97], [1.03, 10.1, 1.46], [6.98, 8.45, 10.67], [10.5, 9.34, 4.11], [1.77, 0.26, 8.07], [11.07, 2.71, 6.56], [11.18, 0.7, 9.93], [2.12, 7.7, 8.81], [1.58, 6.92, 5.39], [8.66, 9.71, 0.44], [9.65, 5.44, 0.3], [5.69, 4.98, 4.72], [5.04, 10.98, 3.74], [7.71, 8.6, 7.01], [5.35, 8.81, 5.57], [1.8, 3.79, 1.77], [5.71, 3.44, 2.13], [3.01, 5.7, 10.26], [3.57, 10.94, 6.24], [1.4, 5.06, 7.33]], "Si": [[1.96, 6.89, 10.21], [2.76, 4.17, 7.2], [7.29, 8.8, 0.99], [7.25, 5.4, 4.62], [9.46, 3.82, 0.27], [0.59, 6.16, 6.41], [0.97, 2.79, 0.77], [7.28, 3.46, 2.43], [8.5, 8.95, 10.3], [9.44, 10.27, 4.79], [8.78, 1.86, 4.46], [5.11, 10.85, 2.07], [2.46, 3.21, 3.14], [10.43, 6.76, 11.14], [4.14, 5.33, 4.85], [0.94, 8.47, 8.01], [0.92, 11.02, 9.41], [6.98, 1.49, 7.04], [1.99, 10.85, 6.64], [8.3, 10.08, 7.48], [2.44, 7.61, 4.2]]}}, "density": {"method": "The volume that VASP's r²SCAN+rVV10 gave after the learned potential's quench.", "known_error": "It was 4% from the measured density (root mean square) in 45 oxide glasses and dense films.", "g_per_cm3": 2.8}, "thermal_conductivity": {"method": "Calculated by the harmonic theory of Allen and Feldman, in r²SCAN+rVV10 without spin, by our plane-wave PAW DFT code. That relaxed the cell's atoms again at its volume, to 0.003 eV/Å, and found its force constants by perturbation theory, at 500 eV and Γ. They were interpolated to 4×4×4 wavevectors, with the long-ranged forces of the Born charges. A mode's diffusivity sums its couplings to the others by the heat flux, and we gave that sum's delta function a Gaussian's standard deviation of 1.3 meV, which is four spacings of the lower half of the modes. The modes have Bose–Einstein statistics, and the structure is frozen at every temperature. Anharmonicity, the long free paths of sound waves, any electrons' heat and a film's interfaces are left out.", "known_error": "It usually reads low, and it failed its check on films. For about 55 bulk oxide glasses at room temperature, it gave a median 0.8 of the measured value, and 0.65 to 1.1 for eight in ten. About a quarter of those were measured as diffusivities, which we multiplied by our own heat capacities. For 19 oxide and nitride films the median was 0.8 too, but that range was 0.5 to 1.6, and it predicted the changes between one laboratory's films no better than assuming none. In–Zn and In–Ga–Zn oxides read 0.45 to 0.75, and no oxide of Hf or Zr could be checked. Other temperatures are nearly unchecked, and the cold values can be much lower still, as Si₃N₄'s was at 100 K.", "at_300_k_w_per_m_k": 0.715, "along_x_y_and_z_at_300_k_w_per_m_k": [0.615, 0.762, 0.767], "by_temperature_w_per_m_k": {"100 K": 0.412, "150 K": 0.541, "200 K": 0.621, "250 K": 0.675, "300 K": 0.715, "400 K": 0.769, "500 K": 0.803, "600 K": 0.825}}, "dielectric_response": {"method": "Perturbation theory in r²SCAN+rVV10 by our DFT code, on a shifted 2×2×2 mesh, with the ions' part from the harmonic modes at Γ. One soft mode can dominate that part in a cell.", "known_error": "These weren't themselves checked against measurements. In 356 oxide cells both constants were a median 2% above those of a method in VASP, whose static constant erred by about 25% against measured oxides. That one was 1.6 to 1.8 times too high for five of nine films with much La or Zr, and only 0.4 to 0.6 of the four highest measured constants, those of Nb₂O₅, SrTa₂O₆, LaLuO₃ and a bismuth borate.", "electronic_dielectric_constant": 2.36, "static_dielectric_constant": 5.65, "mean_born_charges_e": {"Ge": 3.27, "Na": 1.1, "O": -1.64, "Si": 3.17}}, "run_times": ["r²SCAN+rVV10 relaxation, perturbation theory with a field and Allen–Feldman sums in our DFT code (102 atoms): 474 s on 16 vCPUs (AMD EPYC)."]}